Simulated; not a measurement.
{"formula": "NiScS2", "space_group": "P3m1", "property": "optical response and colour of a metal", "method": {"name": "r²SCAN", "program": "dft", "known_error": "In our tests on 21 metals, its reflectance near 633 nm missed the measured one by 4 percentage points in the median, but by 19 to 28 in copper, TiN and AuAl₂, and in an earlier test by 38 in VN."}, "notes": ["The spectrum is that of independent particles, without local fields or spin–orbit coupling. The free electrons' damping isn't calculated, but taken as 0.1 eV. The transitions between bands are smeared by 0.1 eV, and their lifetimes, which would smooth peaks and dips, are left out.", "A reflectance is a flat surface's at normal incidence, and the colour is that of its mirror reflection in daylight. They and ε are means over polarisations. The film is free-standing and has that mean ε, and the sunlight is AM1.5G. The sphere is far smaller than the wavelength, and a value for a range is a mean over photon energy. The dip is the lowest clear local minimum from 390 to 750 nm, and its place is only rough.", "These are the figures of the magnetic order that is given, and can change much with that order. The plasma energy and colour can be far off if the moments are false.", "The lowest plasmon is taken as the first energy at which ε₁ rises through zero with an ε₂ under 2, or under 5 if that zero is sharp. The strongest peak of energy loss can lie far higher.", "The remaining notes are on the crystal's structure and ground state.", "Without a U, r²SCAN can turn an insulating sulfide or selenide with moments into a metal, as r²SCAN did GaV₄S₈ in our tests, though most such metals had no gap in HSE06 either.", "r²SCAN can give a metal moments that are too large, or that the real one lacks, and can choose the wrong order."], "structure": {"cell": {"a": 3.689, "c": 5.828}, "sites": [["Ni", "1a", 0, 0, 0], ["Sc", "1b", "1/3", "2/3", 0.3758], ["S", "1a", 0, 0, 0.612], ["S", "1c", "2/3", "1/3", 0.1003]], "relaxed_in": "r²SCAN", "starting_structure": "a calculated one from the Alexandria database"}, "values": {"unscreened_plasma_energy_of_free_electrons_eV": 3.08, "least_unscreened_plasma_energy_over_polarisations_eV": 2.31, "polarisation_of_plasmon_and_onset": "across c", "lowest_plasmon_eV": 1.22, "interband_onset_eV": null, "width_of_clear_window_above_plasmon_eV": 0.17, "reflectance_percent": {"450 nm": 29, "550 nm": 35, "633 nm": 39, "650 nm": 38}, "permittivity_at_633_nm": {"ε1": 8.2, "ε2": 11}, "dip_in_reflectance": {"wavelength_nm": 400, "reflectance_percent": 29}, "interband_ε2": {"0.5 eV": 21, "0.75 eV": 7.3, "1 eV": 3.0, "1.25 eV": 0.64, "1.5 eV": 2.2, "2 eV": 11, "3 eV": 6.8, "5 eV": 4.9}, "colour_CIELAB": {"L*": 66, "a*": 2, "b*": 8, "C*": 8}, "sunlight_absorbed_by_an_opaque_piece_percent": 62, "daylight_through_a_10_nm_film_percent": 42, "width_of_hyperbolic_range_eV": 0.1, "absorption_of_a_small_sphere_in_water_um2_per_um3": {"400 to 700 nm": 14, "700 to 1350 nm": 9.3}, "mean_interband_ε2_from_800_to_2500_nm": 5.1}, "ground_state": {"method": "r²SCAN", "program": "dft", "energy_above_hull_meV_per_atom": 80, "magnetic_order": "ferromagnetic"}, "notes_on_the_results": {"notes": ["The free electrons' plasma energy is 3.08 eV (3.4 across c and 2.3 along c). The plasmon is given for light polarised across c, where the crystal conducts best. With the transitions between bands, the lowest plasmon lies at 1.22 eV, where that polarisation's ε₁ rises through zero and ε₂, with the free electrons' part, is 1.1. By axis, the lowest plasmons are: 1.22 eV across c and none under 8 eV (a zero at 0.84 eV is too damped) along c.", "Up to 8 eV, the mean ε₂ of the transitions between bands has local peaks of 11 at 2.0 eV, 8.8 at 3.6 eV and 5.8 at 6.6 eV. For light polarised across c, the ε₂ of the transitions between bands is already over 1 at 0.3 eV, the lowest energy that is looked at, so no onset is given. But it falls under 1 higher up. Counting only energies below 5 eV, it stays there longest from 1.14 eV, and that stretch ends at 1.39 eV. It stays under 1 from the plasmon up to 1.39 eV, which is a clear window of 0.17 eV.", "At 633 nm, depending on the polarisation, it reflects 37% across c and 42% along c, a contrast of 5 points.", "Between 0.5 and 5 eV, a small sphere of it in water absorbs with its most prominent peak at 1.12 eV, where its cross-section for each volume is 42 μm² per μm³ and ε is −3.2 + 1.9i for the polarisation that absorbs most. By 5 eV that cross-section has risen further, to 52. The sphere's plasmon needs ε₁ near −3.5 and a small ε₂.", "From 1.07 eV to 1.17 eV the crystal is hyperbolic: ε₁ is negative for one polarisation and positive for another, and in both larger in size than ε₂. The loss matters least at 1.13 eV, where ε is −2.9 + 1.8i across c and 4.5 + 2.7i along c. Its lower end is set by the positive ε₁, and just beyond it ε is 3.7 + 3.8i along c. Its upper end is set by the negative ε₁, and just beyond it ε is −1.2 + 1.4i across c."]}, "run_times": {"this_property": ["r²SCAN single point with independent-particle optics (4 atoms, 4,608 k-points, 53 bands, k·p interpolation between the k-points, spin-polarised): 54 s on 16 vCPUs (AMD EPYC)."]}}